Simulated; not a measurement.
{"formula": "C22H24N2O6", "space_group": "P-1", "property": "electric field gradients and quadrupole couplings", "method": {"name": "r²SCAN+rVV10", "program": "dft", "known_error": "In our tests on 74 crystals, 83 quadrupole couplings of various elements lay typically 10% from the measured ones, and within 25% four times in five, though small ones can be far off."}, "notes": ["The gradients are for atoms at rest. Vzz is the tensor's principal value of largest size. A coupling is the size of eQVzz/h, for the isotope's tabulated quadrupole moment Q (Stone, IAEA, INDC(NDS)-0833, 2021). A site's number counts its element's sites in the structure's order.", "Our tests had no ²H, and no ¹⁴N in a molecule. Where water or a CH₃, NH₃ or NH₄ group turns, a measured coupling is an average, and can be far smaller."], "caution": "Some of these results are doubtful; see the notes after them.", "structure": {"cell": {"a": 4.972, "b": 5.245, "c": 17.229, "alpha": 93.62, "beta": 89.08, "gamma": 102.09}, "sites": [["C", "2i", 0.0255, 0.3153, 0.2693], ["C", "2i", 0.0837, 0.8329, 0.9436], ["C", "2i", 0.0952, 1.0062, 0.0725], ["C", "2i", 0.1051, 0.9156, 0.683], ["C", "2i", 0.1133, 0.8282, 0.597], ["C", "2i", 0.1268, 0.6836, 0.87], ["C", "2i", 0.1695, 0.0479, 0.1548], ["C", "2i", 0.1718, 0.3021, 0.4334], ["C", "2i", 0.1865, 0.8333, 0.0186], ["C", "2i", 0.2971, 0.5325, 0.3854], ["C", "2i", 0.3114, 0.4459, 0.2994], ["H", "2i", 0.0183, 0.9345, 0.3088], ["H", "2i", 0.1056, 0.5404, 0.7277], ["H", "2i", 0.1605, 0.3661, 0.4947], ["H", "2i", 0.2032, 0.9943, 0.563], ["H", "2i", 0.1714, 0.6815, 0.3928], ["H", "2i", 0.249, 0.6886, 0.5892], ["H", "2i", 0.3112, 0.0012, 0.7052], ["H", "2i", 0.3047, 0.1591, 0.4298], ["H", "2i", 0.3976, 0.6096, 0.2645], ["H", "2i", 0.4123, 0.7132, 0.0905], ["H", "2i", 0.4442, 0.3044, 0.2922], ["H", "2i", 0.5027, 0.6261, 0.4065], ["O", "2i", 0.2649, 0.52, 0.8576], ["O", "2i", 0.3258, 0.9395, 0.1883], ["O", "2i", 0.3568, 0.6803, 0.036], ["N", "2i", 0.0307, 0.2325, 0.1868]], "relaxed_in": "r²SCAN+rVV10", "starting_structure": "a measured one from the Crystallography Open Database"}, "values": {"sites": {"C1": {"Vzz_1e21_V_per_m2": 3.55, "asymmetry": 0.15}, "C2": {"Vzz_1e21_V_per_m2": 1.6, "asymmetry": 0.68}, "C3": {"Vzz_1e21_V_per_m2": 1.7, "asymmetry": 0.39}, "C4": {"Vzz_1e21_V_per_m2": -0.69, "asymmetry": 0.86}, "C5": {"Vzz_1e21_V_per_m2": -0.38, "asymmetry": 0.71}, "C6": {"Vzz_1e21_V_per_m2": 3.19, "asymmetry": 0.71}, "C7": {"Vzz_1e21_V_per_m2": 3.33, "asymmetry": 0.63}, "C8": {"Vzz_1e21_V_per_m2": -0.31, "asymmetry": 0.13}, "C9": {"Vzz_1e21_V_per_m2": -2.96, "asymmetry": 0.22}, "C10": {"Vzz_1e21_V_per_m2": -0.3, "asymmetry": 0.24}, "C11": {"Vzz_1e21_V_per_m2": -0.9, "asymmetry": 0.84}, "H1": {"Vzz_1e21_V_per_m2": 2.71, "asymmetry": 0.02, "isotope": "2H", "quadrupole_coupling_size_MHz": 0.187, "highest_NQR_line_MHz": 0.141}, "H2": {"Vzz_1e21_V_per_m2": 2.59, "asymmetry": 0.05, "isotope": "2H", "quadrupole_coupling_size_MHz": 0.179, "highest_NQR_line_MHz": 0.137}, "H3": {"Vzz_1e21_V_per_m2": 2.78, "asymmetry": 0.01, "isotope": "2H", "quadrupole_coupling_size_MHz": 0.192, "highest_NQR_line_MHz": 0.145}, "H4": {"Vzz_1e21_V_per_m2": 2.78, "asymmetry": 0.02, "isotope": "2H", "quadrupole_coupling_size_MHz": 0.192, "highest_NQR_line_MHz": 0.145}, "H5": {"Vzz_1e21_V_per_m2": 2.7, "asymmetry": 0.01, "isotope": "2H", "quadrupole_coupling_size_MHz": 0.187, "highest_NQR_line_MHz": 0.141}, "H6": {"Vzz_1e21_V_per_m2": 2.73, "asymmetry": 0.02, "isotope": "2H", "quadrupole_coupling_size_MHz": 0.189, "highest_NQR_line_MHz": 0.142}, "H7": {"Vzz_1e21_V_per_m2": 2.7, "asymmetry": 0.02, "isotope": "2H", "quadrupole_coupling_size_MHz": 0.187, "highest_NQR_line_MHz": 0.141}, "H8": {"Vzz_1e21_V_per_m2": 2.7, "asymmetry": 0.02, "isotope": "2H", "quadrupole_coupling_size_MHz": 0.187, "highest_NQR_line_MHz": 0.141}, "H9": {"Vzz_1e21_V_per_m2": 2.72, "asymmetry": 0.04, "isotope": "2H", "quadrupole_coupling_size_MHz": 0.188, "highest_NQR_line_MHz": 0.143}, "H10": {"Vzz_1e21_V_per_m2": 3.65, "asymmetry": 0.1, "isotope": "2H", "quadrupole_coupling_size_MHz": 0.253, "highest_NQR_line_MHz": 0.196}, "H11": {"Vzz_1e21_V_per_m2": 2.74, "asymmetry": 0.02, "isotope": "2H", "quadrupole_coupling_size_MHz": 0.19, "highest_NQR_line_MHz": 0.143}, "H12": {"Vzz_1e21_V_per_m2": 2.78, "asymmetry": 0.01, "isotope": "2H", "quadrupole_coupling_size_MHz": 0.192, "highest_NQR_line_MHz": 0.145}, "O1": {"Vzz_1e21_V_per_m2": -16.0, "asymmetry": 0.05, "isotope": "17O", "quadrupole_coupling_size_MHz": 9.9, "highest_NQR_line_MHz": 2.97}, "O2": {"Vzz_1e21_V_per_m2": -15.0, "asymmetry": 0.1, "isotope": "17O", "quadrupole_coupling_size_MHz": 9.31, "highest_NQR_line_MHz": 2.79}, "O3": {"Vzz_1e21_V_per_m2": 15.1, "asymmetry": 0.55, "isotope": "17O", "quadrupole_coupling_size_MHz": 9.36, "highest_NQR_line_MHz": 2.67}, "N": {"Vzz_1e21_V_per_m2": -6.83, "asymmetry": 0.05, "Vzz_axis": "at 88° to its shortest bond (to C)", "isotope": "14N", "quadrupole_coupling_size_MHz": 3.38, "highest_NQR_line_MHz": 2.58}}}, "ground_state": {"method": "r²SCAN+rVV10", "program": "dft", "energy_above_hull_meV_per_atom": 147, "magnetic_order": "none"}, "notes_on_the_results": {"notes": ["By Löwdin's projections, N's p orbital along the axis of Vzz holds 1.54 electrons, and the two across it 1.19 each on average. These counts move charge from anions to cations, so they compare only between sites with like neighbours, and to about 0.03 electron. In our tests such counts followed large changes of a gradient, but not always those of about 10%.", "Where the asymmetry is near 1, Vzz's sign and axis say little.", "The remaining notes are on the crystal's structure and ground state.", "Its volume ends 5% smaller than in the measured structure from which it began. The calculation leaves out thermal and zero-point expansion.", "In our tests on crystals of molecules, so narrow a gap in r²SCAN+rVV10 was typically 25 to 40% narrower than HSE06's, which may itself be too narrow."]}, "run_times": {"this_property": ["r²SCAN+rVV10 single point with electric field gradients (54 atoms, 98 k-points): 23 s on 16 vCPUs (Intel Xeon).", "r²SCAN+rVV10 single point (54 atoms, 98 k-points): 19 s on 16 vCPUs (AMD EPYC).", "Together these used 11 vCPU-minutes."]}}